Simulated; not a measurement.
{"material": "amorphous Ti₀.₉Nb₀.₁O₂.₀₅ on GaN", "family": "amorphous insulators on GaN and silicon carbide", "design": {"channel": "GaN", "host": "Ti", "guest": "Nb", "share": 0.1, "nitrogen": 0}, "what": "one cell of amorphous Ti₀.₉Nb₀.₁O₂.₀₅", "formula": "Nb4Ti31O72", "method": "Quenched from the melt with the learned potential PET-MAD, which also gave the vibrations, and relaxed with its cell in r²SCAN (our DFT code). The gap with vibrations is from one snapshot, so its difference from the gap at rest is noisy. A gap is at Γ. It passes over one filled level for every 20 anions, and up to as many empty ones that are spread over fewer than ten atoms. The number of empty levels that are passed over is 2 in r²SCAN, 1 in HSE06, and in dielectric-dependent PBE0 1 at rest and 0 in the snapshot. So those four gaps may not all end on the same level. With no empty level passed over in each, and the same filled ones, the gaps would be 3.38, 4.55, 5.07 and 4.86 eV. Our DFT code is version 0.2.0, and VASP is version 6.6.1, in our patched build r10. PET-MAD gives forces in two ways, as the gradient of its energy and by a quicker direct prediction, which needn't agree with it. This cell was quenched with the gradient, and the glasses in the method's own check against measurements with the direct forces. The optical permittivity is from r²SCAN in VASP.", "check_against_measurements": {"summary": "Barriers for holes were compared with 18 photoemission values from three groups, mostly of simple oxides on GaN. A change of insulator within one group's values was 0.63 eV off, against 1.03 eV for predicting no change, but among the metal oxides alone it was hardly better than predicting no change. Barriers for electrons failed the same check (1.6 eV off, no better than no change), and oxynitrides, the interface's own dipole and the other properties are unchecked.", "properties": {"barrier for holes": {"bar": "missed, with an error in a change of 0.63 eV, where 0.5 was allowed and predicting no change gives 1.03", "least_change_taken_as_resolved": "0.65 eV"}}, "failed": {"barrier for electrons": "an error in a change of 1.63 eV, against a bar of 0.50 and 1.60 for predicting no change"}}, "known_limit": "Against 12 measured cases on GaN and SiC, ten of this method's conduction edges were within about 0.8 eV, as often high as low. MgO's was about 3 eV too low, and that of an oxide of Al and Ti 1.5 eV too high. So a change in the barrier for electrons between insulators was no better than predicting none.", "caveats": ["By our own rule, a cell is partly crystallised if its cations' strongest Bragg peak is over half a perfect crystal's. Glassy ones have 0.15 to 0.4 of it, and some lie between.", "The hybrid's gaps of these glasses can miss those of real films by about 2 eV either way. Silica's is 9.9 eV against a measured 8.9 (Afanas'ev and Stesmans, 2000), and MgO's barriers on GaN are 2.3 eV for holes and 0.1 for electrons, against a measured 1.2 and 2.8 (Supardan and colleagues, 2019)."], "quench_ps": 14.7, "partly_crystallised": false, "density_g_cm3": 3.158, "optical_permittivity_zz": 4.457, "gap_ev": {"r2scan": 3.461, "hse06": 4.631, "dielectric_dependent_pbe0": 5.151, "dielectric_dependent_pbe0_with_vibrations": 4.858}, "cations": {"Nb": {"anions_around": 5.5, "median_bond_angstrom": 1.927}, "Ti": {"anions_around": 5.032, "median_bond_angstrom": 1.883}}, "largest_force_left_ev_angstrom": 0.018, "structure_from_learned_potential": {"lattice_angstrom": [[11.678, 0.0, 0.0], [0.0, 11.678, 0.0], [0.0, 0.0, 11.678]], "sites_fractional": [["O", 0.1699, 0.5195, 0.6381], ["O", 0.1301, 0.5135, 0.3679], ["O", 0.0334, 0.107, 0.4664], ["O", 0.2389, 0.0239, 0.3797], ["O", 0.4859, 0.8556, 0.6752], ["O", 0.7161, 0.0682, 0.32], ["O", 0.4826, 0.4787, 0.786], ["Ti", 0.2955, 0.1783, 0.7191], ["Ti", 0.1906, 0.6061, 0.26], ["O", 0.591, 0.0739, 0.5493], ["Ti", 0.2732, 0.3107, 0.9246], ["O", 0.5988, 0.013, 0.7995], ["O", 0.6277, 0.855, 0.4007], ["Ti", 0.077, 0.5237, 0.5184], ["Ti", 0.9273, 0.348, 0.6506], ["O", 0.2085, 0.1197, 0.611], ["Ti", 0.4198, 0.1028, 0.0744], ["O", 0.7795, 0.4106, 0.6821], ["O", 0.1873, 0.177, 0.8474], ["O", 0.2182, 0.5577, 0.8571], ["Ti", 0.3087, 0.501, 0.7048], ["Ti", 0.0066, 0.7753, 0.6077], ["Ti", 0.6294, 0.6153, 0.1512], ["O", 0.7616, 0.2446, 0.1453], ["O", 0.1291, 0.5966, 0.1171], ["O", 0.9653, 0.0674, 0.7405], ["Ti", 0.2423, 0.5457, 0.0202], ["O", 0.5168, 0.8002, 0.9162], ["O", 0.7562, 0.5317, 0.0957], ["O", 0.4139, 0.8841, 0.2991], ["Nb", 0.7638, 0.5726, 0.9303], ["O", 0.5916, 0.614, 0.983], ["O", 0.4389, 0.7188, 0.4643], ["O", 0.2933, 0.3447, 0.7736], ["Ti", 0.7974, 0.5888, 0.6383], ["O", 0.1228, 0.7637, 0.954], ["Ti", 0.9881, 0.3702, 0.9649], ["O", 0.2657, 0.8797, 0.5621], ["O", 0.8982, 0.4928, 0.903], ["Nb", 0.218, 0.7268, 0.8337], ["O", 0.9433, 0.4016, 0.1075], ["O", 0.3797, 0.2065, 0.9627], ["O", 0.0478, 0.3525, 0.5258], ["Ti", 0.0359, 0.2522, 0.4052], ["Ti", 0.0338, 0.135, 0.8615], ["Ti", 0.4262, 0.4147, 0.2148], ["Nb", 0.0964, 0.8915, 0.062], ["O", 0.0671, 0.0079, 0.9598], ["O", 0.735, 0.4354, 0.3239], ["O", 0.9594, 0.2163, 0.9701], ["Ti", 0.2606, 0.9021, 0.2586], ["O", 0.4862, 0.4174, 0.3625], ["Ti", 0.631, 0.4099, 0.7338], ["Ti", 0.2976, 0.1732, 0.3058], ["O", 0.7628, 0.9781, 0.0829], ["O", 0.8087, 0.9809, 0.537], ["O", 0.5401, 0.4618, 0.123], ["O", 0.363, 0.4322, 0.9905], ["O", 0.6529, 0.4162, 0.9026], ["O", 0.7046, 0.5836, 0.77], ["O", 0.0515, 0.6808, 0.4987], ["O", 0.9961, 0.311, 0.7809], ["Ti", 0.518, 0.483, 0.9458], ["Ti", 0.8045, 0.827, 0.0712], ["O", 0.1114, 0.9525, 0.2071], ["O", 0.2681, 0.8561, 0.0997], ["O", 0.3361, 0.671, 0.9899], ["O", 0.3163, 0.5289, 0.1969], ["O", 0.3966, 0.0666, 0.7603], ["O", 0.4994, 0.7388, 0.1574], ["Ti", 0.6322, 0.4964, 0.4137], ["Ti", 0.1743, 0.9982, 0.5185], ["O", 0.4259, 0.2323, 0.635], ["O", 0.4306, 0.9705, 0.9958], ["O", 0.8635, 0.7306, 0.6472], ["O", 0.7064, 0.5904, 0.5166], ["O", 0.8746, 0.215, 0.5851], ["O", 0.1647, 0.2503, 0.3207], ["O", 0.7242, 0.7439, 0.1698], ["Ti", 0.9276, 0.0677, 0.5865], ["O", 0.0346, 0.925, 0.5655], ["O", 0.1471, 0.3866, 0.9899], ["Ti", 0.7084, 0.0989, 0.1671], ["O", 0.801, 0.7274, 0.9451], ["Ti", 0.5128, 0.7725, 0.3364], ["O", 0.391, 0.2173, 0.4164], ["O", 0.5619, 0.1169, 0.1335], ["O", 0.9357, 0.5131, 0.5985], ["O", 0.3361, 0.6626, 0.6974], ["O", 0.3558, 0.4438, 0.5671], ["Ti", 0.6829, 0.991, 0.4491], ["Ti", 0.3816, 0.7792, 0.5958], ["Ti", 0.4174, 0.8012, 0.0409], ["Ti", 0.4696, 0.9125, 0.8261], ["O", 0.216, 0.7534, 0.3015], ["Nb", 0.5493, 0.1214, 0.6956], ["O", 0.9549, 0.8244, 0.1022], ["O", 0.3728, 0.2727, 0.1931], ["O", 0.3112, 0.8549, 0.8306], ["O", 0.3181, 0.0621, 0.1856], ["O", 0.9192, 0.2942, 0.315], ["O", 0.5863, 0.3993, 0.5576], ["Ti", 0.447, 0.3383, 0.5081], ["O", 0.6246, 0.2519, 0.746], ["Ti", 0.8302, 0.3647, 0.2089], ["O", 0.5869, 0.6146, 0.3093], ["O", 0.1041, 0.7499, 0.7252]]}, "structure_after_r2scan": {"lattice_angstrom": [[12.032, 0.028, -0.164], [0.028, 11.612, -0.006], [-0.164, -0.006, 11.322]], "sites_fractional": [["O", 0.1791, 0.5162, 0.6376], ["O", 0.1518, 0.5128, 0.3749], ["O", 0.0358, 0.0884, 0.455], ["O", 0.2443, 0.0264, 0.3816], ["O", 0.4847, 0.8591, 0.6809], ["O", 0.72, 0.0792, 0.3206], ["O", 0.4879, 0.4719, 0.7865], ["Ti", 0.3001, 0.1786, 0.7238], ["Ti", 0.2028, 0.6136, 0.2708], ["O", 0.5931, 0.0736, 0.5492], ["Ti", 0.275, 0.3171, 0.9289], ["O", 0.5936, 0.0136, 0.8134], ["O", 0.6169, 0.8672, 0.3841], ["Ti", 0.083, 0.5181, 0.5186], ["Ti", 0.931, 0.3422, 0.6442], ["O", 0.2075, 0.1191, 0.6152], ["Ti", 0.4125, 0.1143, 0.0827], ["O", 0.7865, 0.3941, 0.679], ["O", 0.1923, 0.1822, 0.8514], ["O", 0.2336, 0.5607, 0.8598], ["Ti", 0.3174, 0.5057, 0.7081], ["Ti", 0.0074, 0.7663, 0.6077], ["Ti", 0.6323, 0.6087, 0.1596], ["O", 0.7584, 0.2429, 0.1266], ["O", 0.1387, 0.6032, 0.1251], ["O", 0.9621, 0.0737, 0.7359], ["Ti", 0.2517, 0.552, 0.0302], ["O", 0.5092, 0.8055, 0.9409], ["O", 0.7599, 0.5161, 0.0992], ["O", 0.4141, 0.8751, 0.2396], ["Nb", 0.7643, 0.5621, 0.9332], ["O", 0.5967, 0.6067, 0.9823], ["O", 0.4325, 0.7366, 0.4543], ["O", 0.2963, 0.3482, 0.7745], ["Ti", 0.8107, 0.5794, 0.6426], ["O", 0.114, 0.7658, 0.9451], ["Ti", 0.997, 0.3763, 0.9733], ["O", 0.2641, 0.8807, 0.567], ["O", 0.8995, 0.4909, 0.9031], ["Nb", 0.2241, 0.7308, 0.8373], ["O", 0.9472, 0.4033, 0.1154], ["O", 0.3858, 0.2134, 0.959], ["O", 0.0496, 0.3526, 0.5178], ["Ti", 0.0149, 0.2421, 0.4061], ["Ti", 0.0392, 0.147, 0.8551], ["Ti", 0.425, 0.4141, 0.209], ["Nb", 0.0852, 0.8918, 0.0534], ["O", 0.0672, 0.013, 0.9533], ["O", 0.7252, 0.4282, 0.3167], ["O", 0.9734, 0.2215, 0.975], ["Ti", 0.2502, 0.9109, 0.2518], ["O", 0.49, 0.4106, 0.3595], ["Ti", 0.6389, 0.4063, 0.7291], ["Ti", 0.2725, 0.1815, 0.3032], ["O", 0.7368, 0.9726, 0.0811], ["O", 0.81, 0.973, 0.5324], ["O", 0.5471, 0.4538, 0.1283], ["O", 0.3687, 0.4365, 0.0015], ["O", 0.6596, 0.4088, 0.9064], ["O", 0.7061, 0.5687, 0.7644], ["O", 0.0394, 0.6727, 0.4904], ["O", 0.0051, 0.3069, 0.7776], ["Ti", 0.5269, 0.4738, 0.9486], ["Ti", 0.7934, 0.8248, 0.068], ["O", 0.1034, 0.9456, 0.2111], ["O", 0.2519, 0.868, 0.0898], ["O", 0.3281, 0.6865, 0.0026], ["O", 0.3257, 0.539, 0.2035], ["O", 0.3982, 0.0662, 0.7631], ["O", 0.5064, 0.7142, 0.1565], ["Ti", 0.635, 0.4896, 0.4167], ["Ti", 0.1721, 0.9973, 0.5198], ["O", 0.4289, 0.2337, 0.6388], ["O", 0.4223, 0.9796, 0.0035], ["O", 0.8726, 0.7219, 0.6608], ["O", 0.7258, 0.5795, 0.5129], ["O", 0.8943, 0.2118, 0.5525], ["O", 0.1364, 0.2419, 0.3104], ["O", 0.7293, 0.733, 0.1729], ["Ti", 0.9321, 0.0561, 0.5777], ["O", 0.0377, 0.9194, 0.5731], ["O", 0.1536, 0.3959, 0.9953], ["Ti", 0.6977, 0.1024, 0.1623], ["O", 0.7907, 0.7208, 0.9423], ["Ti", 0.5098, 0.7725, 0.3243], ["O", 0.3564, 0.2387, 0.4212], ["O", 0.5516, 0.1279, 0.1484], ["O", 0.9461, 0.5049, 0.6101], ["O", 0.3419, 0.6654, 0.6988], ["O", 0.3653, 0.4573, 0.5637], ["Ti", 0.6834, 0.9945, 0.4459], ["Ti", 0.3818, 0.7852, 0.5978], ["Ti", 0.4105, 0.816, 0.0669], ["Ti", 0.4683, 0.915, 0.8395], ["O", 0.2247, 0.7629, 0.3119], ["Nb", 0.5485, 0.1198, 0.6995], ["O", 0.941, 0.837, 0.0909], ["O", 0.3577, 0.2766, 0.189], ["O", 0.312, 0.8589, 0.8293], ["O", 0.3014, 0.0712, 0.1812], ["O", 0.9031, 0.2903, 0.3123], ["O", 0.5866, 0.4, 0.5615], ["Ti", 0.4419, 0.3418, 0.5088], ["O", 0.6286, 0.2461, 0.7485], ["Ti", 0.8209, 0.3653, 0.1971], ["O", 0.5898, 0.6163, 0.3222], ["O", 0.1168, 0.7377, 0.7152]]}, "run_times": ["r²SCAN and HSE06 on the channel's crystal in our DFT code (4 atoms): 11 s on 16 vCPUs (Intel Xeon).", "melt and quench of the insulator on the channel with PET-MAD, 10 runs (287 atoms): 1,084 to 1,875 s each on 16 vCPUs (AMD EPYC).", "r²SCAN relaxation of the stack in our DFT code, 10 runs (377 atoms): 315 to 702 s each on 16 vCPUs (AMD EPYC, Intel Xeon).", "melt, quench and vibrations of the glass with PET-MAD, on its energy's gradient, 6 runs (107 atoms): 1,930 to 2,002 s each on 4 vCPUs (Intel Xeon).", "r²SCAN relaxation of the glass in our DFT code, 6 runs (107 atoms): 253 to 1,391 s each on 16 vCPUs (AMD EPYC, Intel Xeon).", "levels of the glass in our DFT code, once with HSE06 and twice with dielectric-dependent PBE0, 6 runs (107 atoms): 326 to 643 s each on 16 vCPUs (AMD EPYC, Intel Xeon)."]}